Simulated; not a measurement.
{"formula": "C12H10Br4", "space_group": "P-1", "property": "Bader charges", "method": {"name": "r²SCAN+rVV10, with Bader's analysis of the density", "program": "our DFT code", "known_error": "In our tests on over 100 crystals, our DFT code's and VASP's mean charges of an element differed by 0.01 e in the median, and by about 0.3 e at most, in perchlorates, where our DFT code's match a calculation with all the electrons."}, "notes": ["Sites are numbered by element in the order of the structure's list, and are given only where an element's atoms differ by 0.05 e or more.", "A Bader charge is not an oxidation state: in a salt it's usually smaller, and in an alloy it also counts how the atoms share the space.", "Our own script averages the atoms' charges, and gives any maximum of the density on a bond between two like atoms of a non-metal or metalloid to those atoms.", "The remaining notes are on the crystal's structure and ground state.", "In a crystal of molecules, the gap in r²SCAN+rVV10 was typically 35 to 45% narrower than by G₀W₀ in our tests."], "structure": {"cell": {"a": 6.866, "b": 8.389, "c": 11.774, "alpha": 94.15, "beta": 91.83, "gamma": 110.83}, "sites": [["C", "2i", 0.0074, 0.2395, 0.0314], ["C", "2i", 0.0342, 0.87, 0.6187], ["C", "2i", 0.0358, 0.6972, 0.6544], ["C", "2i", 0.0577, 0.3399, 0.2319], ["C", "2i", 0.0476, 0.7842, 0.8569], ["C", "2i", 0.0858, 0.9942, 0.726], ["C", "2i", 0.1684, 0.3893, 0.0092], ["C", "2i", 0.2178, 0.488, 0.2096], ["C", "2i", 0.2138, 0.939, 0.8155], ["C", "2i", 0.2731, 0.5121, 0.0978], ["C", "2i", 0.2612, 0.7085, 0.6817], ["C", "2i", 0.377, 0.8745, 0.7609], ["H", "2i", 0.0411, 0.4065, 0.4115], ["H", "2i", 0.056, 0.007, 0.235], ["H", "2i", 0.0767, 0.8556, 0.0377], ["H", "2i", 0.1183, 0.1445, 0.4198], ["H", "2i", 0.1496, 0.9159, 0.5553], ["H", "2i", 0.2103, 0.4108, 0.9221], ["H", "2i", 0.2569, 0.5998, 0.7277], ["H", "2i", 0.2989, 0.5839, 0.2785], ["H", "2i", 0.2879, 0.0395, 0.8837], ["H", "2i", 0.3976, 0.6281, 0.0796], ["Br", "2i", 0.2014, 0.2363, 0.6887], ["Br", "2i", 0.4041, 0.674, 0.5458], ["Br", "2i", 0.4185, 0.944, 0.3143], ["Br", "2i", 0.4634, 0.1842, 0.117]], "relaxed_in": "r²SCAN+rVV10", "starting_structure": "a measured one from the Crystallography Open Database"}, "values": {"mean_charges_e": {"C": -0.01, "H": 0.06, "Br": -0.13}, "charges_of_unlike_sites_e": {"C1": -0.03, "C2": 0.01, "C3": 0.04, "C4": -0.05, "C5": -0.06, "C6": -0.02, "C7": -0.04, "C8": -0.02, "C9": 0.05, "C10": -0.03, "C11": 0.0, "C12": -0.01, "H1": 0.06, "H2": 0.09, "H3": 0.06, "H4": 0.05, "H5": 0.04, "H6": 0.06, "H7": 0.1, "H8": 0.06, "H9": 0.07, "H10": 0.05, "Br1": -0.19, "Br2": -0.13, "Br3": -0.08, "Br4": -0.11}, "mean_basin_volumes_Å3": {"C": 9.2, "H": 6.6, "Br": 34.6}}, "ground_state": {"method": "r²SCAN+rVV10", "program": "our DFT code", "energy_above_hull_meV_per_atom": 149, "magnetic_order": "none"}, "run_times": {"this_property": ["Our DFT code, r²SCAN+rVV10 single point with Bader charges (52 atoms, 80 k-points): 24 s on 16 vCPUs (AMD EPYC)."]}}